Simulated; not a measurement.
{"formula": "LiTlPdO4", "space_group": "Imma", "property": "effective masses", "method": {"name": "r²SCAN without spin–orbit coupling or phonons, as the bare bands' conductivity masses, averaged over each edge's carriers at 300 K", "program": "The DFT code and BoltzTraP2 26.3.1"}, "notes": ["A carrier's mass is the harmonic mean over directions.", "The distance to the next band is the least at one k-point, among the states within 0.1 eV of the edge.", "Coordinates of k are in the reciprocal axes of the conventional cell.", "The remaining notes are on the crystal's structure and ground state.", "In our tests on compounds of Rh, Ir, Pd, Pt or Au with oxygen or a halogen, the gap in r²SCAN was typically 30 to 50% narrower than HSE06's, which may itself be too wide."], "caution": "Some of these results are doubtful; see the notes after them.", "values": {"electron_mass_mₑ": 0.73, "electron_masses_by_direction_mₑ": {"along c": 0.59, "along b": 0.75, "along a": 0.9}, "electron_density_of_states_mass_mₑ": 0.72, "effective_density_of_conduction_states_at_300_K_per_cm3": 1.5e+19, "conduction_bottom_at": "zone-boundary point k = (0, 0, 1)", "distance_to_the_next_conduction_band_eV": 0.5, "hole_mass_mₑ": 1.5, "hole_masses_by_direction_mₑ": {"along b": 0.87, "along c": 1.8, "along a": 3.0}, "hole_density_of_states_mass_mₑ": 1.6, "effective_density_of_valence_states_at_300_K_per_cm3": 5.1e+19, "valence_top_at": "Γ", "distance_to_the_next_valence_band_eV": 0.12}, "structure": {"cell": {"a": 6.088, "b": 6.641, "c": 9.099}, "sites": [["Li", "4e", 0, 0.25, 0.5896], ["Tl", "4a", 0, 0, 0], ["Pd", "4c", 0.25, 0.25, 0.25], ["O", "8h", 0, 0.0493, 0.2517], ["O", "8i", 0.2451, 0.25, 0.0296]], "relaxed_in": "r²SCAN", "starting_structure": "a calculated one from the Alexandria database"}, "ground_state": {"method": "r²SCAN", "program": "dft", "energy_above_hull_meV_per_atom": 78, "magnetic_order": "none"}, "notes_on_the_results": {"notes": ["The gap of these bands, 1.29 eV, is well under HSE06's with spin–orbit coupling, 2.40, so their edges may be other states than the real ones, or have other shapes."], "on_the_method": {"known_error": "These bands' gap is far from HSE06's, which our tests don't cover, and a light band's mass can then be off by a factor of two or more."}}, "run_times": {"this_property": ["r²SCAN single point with band energies, 2 runs (14 atoms, 48 k-points): 20 s (bands at 58 k-points) and 22 s (bands at 39 k-points) on 4 vCPUs (Intel Xeon).", "r²SCAN single point with band energies, 4 runs (14 atoms, 48 k-points): from 7 s (bands at 320 k-points) to 21 s (bands at 290 k-points) on 16 vCPUs, summing to 54 s.", "BoltzTraP2, band interpolation and Boltzmann transport (14 atoms, 5 bands, 600 irreducible k-points): 31 s on 4 vCPUs (AMD EPYC).", "Together these used 19 vCPU-minutes."]}}